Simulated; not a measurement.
{"step": "H in the O vacancy → the vacancy + H on a nearby anion, in a cell of charge +1", "site": "a vacancy of O", "place": "2.7 Å into the amorphous HfSiO₄ from interface 1, the upper (001) face of Si under HfSiO₄", "stack": "HfSiO₄ on Si(001)", "series": ["the reactions of one O vacancy (at O171, a vacancy of O) in a stack of HfSiO₄ on Si(001), by the reagent", "the step H in the O vacancy → the vacancy + H on a nearby anion, in a cell of charge +1, at the O vacancy of amorphous HfSiO₄ in a stack of HfSiO₄ on Si(001), by its depth at interface 1, the upper (001) face of Si under HfSiO₄"], "model": "The clean cell has 234 atoms and is 10.9 × 10.9 Å in the plane. It repeats 17 Å of Si and 16 Å of amorphous HfSiO₄, with no vacuum. The cell is a periodic stack of 17 Å of Si(001), at its own r²SCAN lattice in the plane, and 16 Å of amorphous HfSiO₄, of about 5.5 g/cm³. The channel's two faces have 24 Si–O and 4 Si–H bonds, and 2 Si–Si between their own atoms. The film has just enough oxygen to close every shell. The learned potentials NEP89 and PET-MAD melted the film and cooled it over about 160 ps, with restraints that kept the faces' chosen bonds, the layers and a small dipole, and kept it from crystallising. It was chosen from several such quenches for a clean gap and a weak field in the channel, in r²SCAN. r²SCAN made and undid 24 defects in it, to let it settle, and relaxed its atoms and its period. A real interface has many local structures, and this is only one model.", "method": "Plane-wave PAW DFT in our DFT code, with waves that fade out about a cutoff of 510 eV and end at 561, the one k-point (¼, ¼, ¼) and 0.01 eV of Gaussian smearing. A model of springs sketched routes for this step, with its possible partners and the sides from which they meet. A learned potential followed those, and proposed 4 routes. The meta-GGA r²SCAN took a single point at each one's top, and relaxed the ends of each, with all atoms free in a fixed lattice. It ran a climbing-image nudged elastic band of five inner images on 1 of them. The screened hybrid HSE06 then relaxed that route's ends and band again. The values in the double range-separated hybrid HISS are single points on HSE06's structures. A charge's periodic images are removed by this study's own solution of Komsa and Pasquarello's model for layered dielectrics. A band edge is the bulk's in the same functional, lined up by the potential in its layer. Every functional's start, top and end were solved with a search for lower electronic states. This is one step at one site of one model, and another mechanism can be lower. The energies have no vibrations, tunnelling or temperature.", "known_errors": "Against 10 measured activation energies of H₂'s reaction with dangling bonds and of the H's loss, with zero-point terms, HSE06 was 0.35 eV off on average (16% of their size). That missed our marks, but beat predicting no change between like cases. The others' mean misses were: HISS 0.36 eV (17%), r²SCAN 0.39 eV (18%). At the Si and Ge of a channel, its barriers counted from H₂ in the gas were on average 0.33 eV too low (21%), and its energies to free an H atom 0.48 eV too high (18%). Some of the measured barriers count from H₂ dissolved in the oxide, which could move that first error by 0.1 eV (6%) either way. Those are all in Si, SiGe, SiC or SiO₂, and no other material's, passivant's or step's energy was checked. In 162 cases drawn at random, a wider search from another seed found a top over 0.1 eV lower in r²SCAN for 11, by up to 1.05 eV (65% of its barrier). In 124 cases, VASP's r²SCAN barrier on the same structures differed by 0.01 eV on average (0.9%).", "notes": ["In r²SCAN another route's end, with the products placed otherwise, lies 0.95 eV under this one's, so the barrier from there is that much higher."], "conventions": "The reaction energy is the end's less the start's. Each is this route's own local minimum, with the reactants or the products side by side, and their lowest form can lie well under it. Atoms keep their numbers in the clean stack, but for added ones and the site's own H, which follow those, and z runs across the layers. Each near atom is given in one periodic image, so a bond may cross the cell's edge. An IAO charge is an atom's charge in our DFT code's intrinsic atomic orbitals. This thin cell's gap is wider than the bulk's, so it can hold a carrier on atoms that it would leave in a thick layer.", "bonds_in_HSE06": {"broken": ["O111–Hf196", "Hf134–H235", "Si162–H235"], "formed": ["O110–H235", "Hf134–Si162"]}, "barrier_eV": {"HSE06": 1.75, "HISS": 1.91, "r²SCAN": 1.92}, "reverse_barrier_eV": {"HSE06": 0.14, "HISS": 0.14, "r²SCAN": 0.19}, "reaction_energy_eV": {"HSE06": 1.6, "HISS": 1.76, "r²SCAN": 1.73}, "agreement_of_the_functionals": {"spread_of_the_barrier": "0.17 eV, or 10% of HSE06's barrier", "all_give_the_reaction_energy_one_sign": true}, "paths": {"HSE06": {"distance_along_it_angstrom": [0.0, 0.77, 1.6, 2.41, 3.22, 4.19, 5.07], "uncorrected_energy_eV": [0.0, 0.03, 0.69, 1.7, 1.75, 1.67, 1.6], "lengths_angstrom": {"O110–H235": [2.55, 2.41, 1.78, 1.02, 0.98, 0.98, 0.99], "O111–Hf196": [2.46, 2.98, 3.32, 3.39, 3.38, 3.35, 3.28], "Hf134–Si162": [3.44, 3.44, 3.34, 3.15, 3.11, 3.08, 3.11], "Hf134–H235": [2.3, 2.27, 2.62, 2.99, 3.63, 4.43, 5.06], "Si162–H235": [1.55, 1.54, 1.59, 2.18, 2.33, 2.67, 3.36], "Hf178–H235": [2.78, 2.79, 2.57, 2.42, 2.5, 2.62, 2.7]}}, "r²SCAN": {"distance_along_it_angstrom": [0.0, 0.78, 1.59, 2.27, 3.1, 3.98, 5.01], "uncorrected_energy_eV": [0.0, 0.06, 0.77, 1.85, 1.92, 1.82, 1.73], "lengths_angstrom": {"O110–H235": [2.56, 2.41, 1.79, 1.07, 0.99, 0.99, 0.99], "O111–Hf196": [2.43, 2.9, 3.26, 3.34, 3.33, 3.33, 3.25], "Hf134–Si162": [3.43, 3.43, 3.32, 3.17, 3.11, 3.07, 3.11], "Hf134–H235": [2.28, 2.25, 2.61, 2.93, 3.61, 4.34, 5.1], "Si162–H235": [1.55, 1.54, 1.61, 2.09, 2.3, 2.6, 3.38], "Hf178–H235": [2.77, 2.76, 2.53, 2.39, 2.49, 2.62, 2.71]}}}, "hydrogen's_vibrations_in_r²SCAN": {"moving_atoms_with_all_others_held": ["H235"], "harmonic_modes_per_cm": {"start": [850, 953, 1845], "top": ["151i", 1055, 3227], "end": [641, 1174, 3085]}, "zero_point_energy_to_add_eV": {"barrier": {"H": 0.039, "D": 0.028}, "reverse_barrier": {"H": -0.038, "D": -0.027}, "reaction_energy": {"H": 0.078, "D": 0.055}}}, "rates": {"about": "Estimates as (kT/h) exp(−barrier/kT), with any zero-point term above, and with no entropy or tunnelling. They are for atoms that already lie as at that end, so the supply of a reactant isn't in them. A barrier under 0.15 eV has none, nor has a path with no top between its ends, or an end that is held or that lies over a dip. The isotope ratio is from the harmonic partition functions of the modes above. An error of 0.1 eV is a factor of 18 at 125 °C, and of 6 at 400 °C.", "forward at 125 °C": {"log10_per_second": {"HSE06": -9.7, "HISS": -11.8, "r²SCAN": -11.9}, "spread_in_decades": 2.2, "rate_over_that_with_D_for_every_moving_H": 0.8}, "forward at 400 °C": {"log10_per_second": {"HSE06": -0.2, "HISS": -1.4, "r²SCAN": -1.5}, "spread_in_decades": 1.3, "rate_over_that_with_D_for_every_moving_H": 1.0}, "reverse at 125 °C": {"log10_per_second": {"r²SCAN": 11.0}, "rate_over_that_with_D_for_every_moving_H": 1.5}, "reverse at 400 °C": {"log10_per_second": {"r²SCAN": 12.0}, "rate_over_that_with_D_for_every_moving_H": 1.4}}, "electrons_in_HSE06": {"gap of Si, eV": 1.13, "start": {"iao_charges": {"H235": -0.27, "Si162": 1.59, "Hf134": 1.59, "Hf178": 1.6, "O110": -0.8}}, "top": {"iao_charges": {"H235": 0.38, "Si162": 1.04, "Hf134": 1.48, "Hf178": 1.57, "O110": -0.73}, "localised orbitals over the valence edge of Si": [{"eV": -1.67, "spin": "both", "filling": 1.0, "largest_shares": {"Si162": 0.2, "Hf134": 0.07, "H235": 0.06, "O183": 0.06}}, {"eV": 2.28, "spin": "both", "filling": 0.0, "largest_shares": {"Hf134": 0.15, "Hf178": 0.15, "O170": 0.05, "Si162": 0.04}}]}, "end": {"iao_charges": {"H235": 0.41, "Si162": 1.08, "Hf134": 1.47, "Hf178": 1.55, "O110": -0.74}, "localised orbitals over the valence edge of Si": [{"eV": -1.71, "spin": "both", "filling": 1.0, "largest_shares": {"Si162": 0.26, "Hf134": 0.09, "O183": 0.07, "O232": 0.06}}, {"eV": 2.27, "spin": "both", "filling": 0.0, "largest_shares": {"Hf178": 0.14, "Hf134": 0.08, "O170": 0.03, "Si162": 0.03}}]}}, "ends_in_HSE06": {"start": [{"atom": "H235", "bonds_angstrom": {"Si162": 1.548, "Hf134": 2.3}, "bond_angles_degrees": [126.0]}, {"atom": "Si162", "bonds_angstrom": {"H235": 1.548, "O183": 1.585, "O232": 1.612, "O227": 1.632}, "bond_angles_degrees": [101.2, 103.4, 108.0, 111.5, 114.3, 118.5]}, {"atom": "Hf134", "bonds_angstrom": {"O185": 1.965, "O115": 1.966, "O202": 2.026, "O169": 2.181, "O170": 2.191, "H235": 2.3}}, {"atom": "Hf178", "bonds_angstrom": {"O110": 1.907, "O203": 1.919, "O111": 1.953, "O170": 2.112, "O192": 2.277}}, {"atom": "O110", "bonds_angstrom": {"Si99": 1.635, "Hf178": 1.907}, "bond_angles_degrees": [169.4]}], "end": [{"atom": "H235", "bonds_angstrom": {"O110": 0.987}}, {"atom": "Si162", "bonds_angstrom": {"O183": 1.63, "O232": 1.66, "O227": 1.713, "Hf134": 3.112}, "bond_angles_degrees": [91.5, 94.7, 95.2, 105.6, 109.6, 156.0]}, {"atom": "Hf134", "bonds_angstrom": {"O115": 1.969, "O202": 2.026, "O185": 2.031, "O169": 2.201, "O170": 2.207, "Si162": 3.112}}, {"atom": "Hf178", "bonds_angstrom": {"O203": 1.898, "O111": 1.919, "O170": 2.103, "O110": 2.134, "O192": 2.372}}, {"atom": "O110", "bonds_angstrom": {"H235": 0.987, "Si99": 1.729, "Hf178": 2.134}, "bond_angles_degrees": [111.2, 114.8, 134.0]}]}, "near_atoms_in_HSE06_angstrom": {"start": {"H235": [-0.92, 0.51, 1.4], "O110": [0.42, 1.01, -0.72], "Si99": [-0.21, 0.21, -2.01], "O106": [-1.24, -0.91, -1.41], "O227": [0.17, -1.88, 1.51], "Si162": [-0.92, -0.84, 2.14], "Hf178": [1.12, 2.22, 0.57], "O203": [2.28, 1.2, 1.71], "O183": [-2.31, -1.56, 1.84], "O109": [2.72, -2.06, -0.27], "O111": [2.54, 3.05, -0.48], "Hf134": [-2.38, 2.25, 1.75], "O170": [-0.56, 3.34, 1.19], "Hf172": [1.88, -2.95, 1.32], "O115": [-2.87, 2.45, -0.14], "Si89": [1.41, -0.98, -3.19], "O232": [-0.61, -0.38, 3.65], "Si96": [-1.42, 1.77, -3.21], "Si98": [2.37, -2.6, -1.76], "O169": [-1.25, 2.22, 3.61], "Si127": [3.86, 1.31, 2.12], "O192": [1.66, 4.21, 1.54], "Si132": [-0.89, 0.95, 4.56], "O202": [-3.52, 1.15, 3.01], "Si138": [0.13, 4.72, 1.86], "Hf196": [3.63, 4.4, 1.27]}, "top, those over 0.1 Å from the start": {"H235": [0.0, 0.0, 0.0], "O110": [0.37, 0.64, -0.64], "Si99": [-0.23, 0.12, -2.18], "O106": [-1.27, -0.97, -1.56], "O227": [0.18, -1.76, 1.48], "Si162": [-0.91, -0.56, 2.06], "O183": [-2.26, -1.46, 1.87], "O111": [2.11, 2.75, -0.86], "O170": [-0.55, 3.45, 1.15], "Hf172": [1.86, -2.88, 1.39], "Si89": [1.43, -1.05, -3.28], "O169": [-1.2, 2.29, 3.67], "Si127": [3.89, 1.4, 2.0], "O192": [1.72, 4.19, 1.43], "Si138": [0.21, 4.79, 1.8], "Hf196": [3.71, 4.51, 1.54]}, "end, those over 0.1 Å from the start": {"H235": [1.43, -0.33, -0.47], "O110": [0.81, 0.4, -0.69], "Si99": [-0.14, 0.03, -2.09], "O106": [-1.24, -0.99, -1.49], "O227": [0.19, -1.75, 1.47], "Si162": [-0.87, -0.5, 1.96], "Hf178": [0.96, 2.1, 0.59], "O183": [-2.23, -1.38, 1.76], "O109": [2.49, -1.95, -0.35], "O111": [2.05, 2.81, -0.82], "O170": [-0.56, 3.45, 1.13], "Si89": [1.4, -1.11, -3.36], "O232": [-0.58, -0.27, 3.58], "Si96": [-1.35, 1.75, -3.11], "O169": [-1.23, 2.33, 3.66], "Si127": [3.87, 1.41, 2.01], "O192": [1.7, 4.19, 1.43], "Si138": [0.19, 4.79, 1.78], "Hf196": [3.66, 4.53, 1.47]}}, "other_routes_in_r²SCAN": ["Its end relaxed to the start's bonds, or most of the way."], "run_times": ["r²SCAN relaxation in our DFT code (234 atoms): 97 s on 16 vCPUs (AMD EPYC).", "r²SCAN single point with a search for lower states in our DFT code, 4 runs (234 atoms): 191 to 1,504 s each on 16 vCPUs (AMD EPYC, Intel Xeon).", "sketches of the reaction's routes from a model of springs: 3 s on 2 vCPUs (Intel Xeon).", "searches for saddles and their ends with a learned potential, and not DFT (234 atoms): 41 s on one shared H100.", "r²SCAN single point in our DFT code, 4 runs (234 atoms): 73 to 237 s each on 16 vCPUs (AMD EPYC, Intel Xeon).", "r²SCAN relaxation of a reaction's end in our DFT code, 8 runs (234 atoms): 88 to 382 s each on 16 vCPUs (AMD EPYC, AMD EPYC 9755, Intel Xeon, Intel Xeon 6975P-C).", "r²SCAN elastic band in our DFT code (234 atoms): 1,454 s on 16 vCPUs (Intel Xeon).", "HSE06 relaxation in our DFT code (234 atoms): 419 s on 16 vCPUs (AMD EPYC).", "HSE06 single point with a search for lower states in our DFT code (234 atoms): 46 s on one H200.", "HSE06 relaxation of a reaction's end in our DFT code, 2 runs (234 atoms): 432 to 521 s each on 16 vCPUs (AMD EPYC).", "HSE06 elastic band in our DFT code (234 atoms): 2,247 s on 32 vCPUs (AMD EPYC).", "HSE06 single point with a search for lower states in our DFT code, 3 runs (234 atoms): 807 to 1,324 s each on 32 vCPUs (AMD EPYC, Intel Xeon).", "HISS single point with a search for lower states in our DFT code, 3 runs (234 atoms): 1,182 to 1,511 s each on 32 vCPUs (AMD EPYC, AMD EPYC 9755).", "HISS single point with a search for lower states in our DFT code (234 atoms): 94 s on one H100.", "r²SCAN displacements of hydrogen in our DFT code, 3 runs (234 atoms): 179 to 324 s each on 16 vCPUs (AMD EPYC, Intel Xeon)."]}